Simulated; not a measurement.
{"formula": "Ac2GeBr2", "space_group": "R-3m", "property": "refractive index and optical absorption", "method": {"name": "r²SCAN+rVV10 by independent particles, moved to HSE06's gap, without excitons, local fields, phonons or spin–orbit coupling", "program": "dft", "known_error": "In our tests on 54 crystals with direct gaps over 1.2 eV, it missed the refractive index measured below the gap by 3% on average, while Abbe numbers were about a quarter too high, and absorption near the edge was often only half the measured."}, "notes": ["Local fields would lower the index and the absorption most for light polarised perpendicular to its layers. In our tests on four layered semiconductors, that index less the one within the layers was 0.2 to 0.6 too high, so a large birefringence may be half the real one, and a small one many times too small or of the wrong sign.", "Coordinates of k are in the reciprocal axes of the conventional cell."], "caution": "Some of these results are doubtful; see the notes after them.", "values": {"refractive_index_at_long_wavelengths": 3.02, "electronic_permittivity": 9.14, "refractive_index_at_589_nm": 2.71, "refractive_index_at_589_nm_by_polarisation": {"across c": 2.41, "along c": 3.31}, "birefringence_at_long_wavelengths": 0.617, "birefringence_at_589_nm": 0.907, "abbe_number": null, "onset_of_direct_absorption_at_1_per_μm_eV": 0.96, "onset_above_band_gap_eV": 0.03, "onset_of_direct_absorption_at_10_per_μm_eV": 1.01, "direct_absorption_at_589_nm_per_μm": 16, "efficiency_of_an_ideal_solar_cell_0.5_μm_thick_by_direct_absorption_percent": 29.9}, "structure": {"cell": {"a": 4.602, "c": 30.03}, "sites": [["Ac", "6c", 0, 0, 0.3915], ["Ge", "3a", 0, 0, 0], ["Br", "6c", 0, 0, 0.2153]], "relaxed_in": "r²SCAN+rVV10", "starting_structure": "a guess, made by putting other elements into a structure that a learned potential had relaxed, and scaling its cell"}, "ground_state": {"method": "r²SCAN+rVV10", "program": "dft", "energy_above_hull_meV_per_atom": 6, "magnetic_order": "none"}, "notes_on_the_results": {"notes": ["Every transition is moved up by 0.23 eV, which makes the least direct gap 0.96 eV, as in HSE06. The band gap in HSE06 is 0.93 eV, and without phonons nothing is absorbed between the two.", "The transition across r²SCAN+rVV10's least direct gap, at the zone-boundary point k = (0, 0.5, 1), is allowed: its Kane energy 2|p|²/m is 1.09 eV, as a mean over polarisations (1.6 across c and 0.00 along c).", "Some polarisation reaches 1 per μm at 0.96 eV, and at 1.23 eV all of them do, a spread of 0.28 eV. By axis, it is first reached at 0.96 eV across c and 1.23 eV along c.", "Up to 8 eV, the mean ε₂, smoothed by 0.1 eV, has peaks of 8.7 at 1.1 eV, 4.4 at 2.5 eV, 4.3 at 3.4 eV and 8.1 at 5.1 eV.", "Light of 589 nm lies above the direct gap, so the index there is the real part of a complex one, which we haven't tested and which can change fast with the wavelength. The mean index doesn't rise from 656 nm to 486, where it is 2.47 and 2.27, so it has no Abbe number.", "Sunlight (AM1.5G) offers 51.8 mA/cm² above the band gap of 0.93 eV, of which a film 500 nm thick on a mirror, with no reflection at its front, absorbs 50.6. With only the radiative loss of a perfect absorber with that gap, a film's efficiency would be 29.9%.", "Spin–orbit coupling, which is left out, narrows the least direct gap by 0.06 eV, and may move the onsets by as much.", "The onsets share the error of HSE06's gap. In our tests on 27 semiconductors to which it gave under 1 eV, HSE06 missed the measured gap by 0.2 eV on average.", "The remaining notes are on the crystal's structure and ground state.", "The crystal lies 6 meV per atom above another structure of this formula, one built by analogy with a form of Gd₂GeBr₂, in space group P-3m1.", "At its size, the gap in r²SCAN+rVV10 is typically 20 to 40% too narrow, by our tests, and can be under half the real one."]}, "run_times": {"this_property": ["HSE06 single point with band energies (5 atoms, 100 k-points, bands at 2 k-points): 42 s on 16 vCPUs (Intel Xeon).", "r²SCAN+rVV10 single point with independent-particle optics, 2 runs (5 atoms, 242 k-points): 43 s (1 k-point for the optics, 34 empty bands) and 30 min (56 empty bands, k·p interpolation between the k-points) on 4 vCPUs (Intel Xeon).", "Together these used 2.2 vCPU-hours."]}}